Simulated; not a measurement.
{"formula": "Zn5Se4S", "space_group": "R3m", "property": "surface energy and band edges", "of": {"face": "(0 1 -1 20)", "terminations": ["Zn5Se4S, with Zn5Se4S at 1.98 Å beneath it as cut", "Zn5Se4S, with Zn5Se4S at 1.98 Å beneath it as cut"]}, "method": {"name": "r²SCAN on a slab, with HSE06 for the band edges that are marked so", "program": "dft", "known_error": "In our tests on ten faces, ionisation energies were on average 0.4 eV off in HSE06 and 0.8 in r²SCAN, and up to 1.1 and 1.7 too low (MgO), and seven faces' affinities 0.3 and 0.4 eV off on average, and up to 0.9 and 1.2; the surface energy is untested."}, "notes": ["The cut breaks 7.2 Zn–Se (2.44 to 2.46 Å) and 1.8 Zn–S (2.33 to 2.39 Å) bonds per nm², for the two new faces together.", "The slab's two sides end in the same planes, but their atoms may lie differently, so its energy and stress are their means, and any pair of numbers has one for each.", "The slab is bare and stoichiometric. A learned potential (PET-OMat) chose its cut and starting positions, from which r²SCAN relaxed it, with its middle held. A reconstruction may have been missed.", "The remaining notes are on the crystal's structure and ground state.", "The gap in r²SCAN is typically 20 to 30% too narrow, by our tests."], "values": {"mean_surface_energy_J_per_m2": 0.43, "ionisation_energy_eV": [5.93, 5.93], "electron_affinity_eV": [4.04, 4.04], "ionisation_energy_hse06_eV": [6.28, 6.28], "electron_affinity_hse06_eV": [3.83, 3.83], "mean_tensile_surface_stress_averaged_over_directions_N_per_m": 0.3, "outer_atoms_move_out_from_slab_middle_A": [{"Zn": -0.47, "Se": 0.2, "S": -0.03}, {"Zn": {"least": -0.59, "greatest": -0.43}, "Se": 0.19, "S": -0.01}]}, "structure": {"cell": {"a": 3.967, "c": 48.6}, "sites": [["Zn", "3a", 0, 0, 0], ["Zn", "3a", 0, 0, 0.1978], ["Zn", "3a", 0, 0, 0.3956], ["Zn", "3a", 0, 0, 0.5988], ["Zn", "3a", 0, 0, 0.7968], ["Se", "3a", 0, 0, 0.1474], ["Se", "3a", 0, 0, 0.5484], ["Se", "3a", 0, 0, 0.7464], ["Se", "3a", 0, 0, 0.9495], ["S", "3a", 0, 0, 0.3476]], "relaxed_in": "r²SCAN", "starting_structure": "a calculated one from the Materials Project", "slab": {"atoms": 90, "thickness_A": 17.9, "surface_cell": {"a": 3.97, "b": 28.06, "gamma": 90.0}}}, "ground_state": {"method": "r²SCAN", "program": "dft", "energy_above_hull_meV_per_atom": 8, "magnetic_order": "none"}, "run_times": {"this_property": ["The learned potential PET-OMat, first guess at the structure, which DFT may not use (10 atoms): 9 s on 4 vCPUs (AMD EPYC).", "The learned potential PET-OMat, screening and relaxations of candidate slabs, 4 runs (at most 128 atoms): from 47 s (1 face) to 4.0 min (14 faces) on 16 vCPUs, summing to 7.3 min.", "r²SCAN relaxation in a fixed cell, 4 runs (cell with vacuum): from 59 s (60 atoms, 3 k-points, 4 steps) to 2.1 min (90 atoms, 5 k-points, 4 steps) on 16 vCPUs (Intel Xeon), summing to 5.9 min.", "r²SCAN single point, 16 runs: from 38 s (60 atoms, 4 k-points, cell with vacuum) to 13 min (90 atoms, 32 k-points, cell with vacuum) on 16 vCPUs (Intel Xeon), summing to 74 min.", "r²SCAN single point, 5 runs: from 29 s (10 atoms, 78 k-points) to 1.7 min (60 atoms, 2 k-points, cell with vacuum) on 4 vCPUs (Intel Xeon), summing to 3.7 min.", "r²SCAN single point with band energies, 2 runs (90 atoms, 6 k-points, cell with vacuum): 6.7 min (bands at 17 k-points) and 7.7 min (bands at 15 k-points) on 16 vCPUs (Intel Xeon).", "r²SCAN single point with band energies (10 atoms, 49 k-points, bands at 1 k-point): 12 s on 4 vCPUs (Intel Xeon).", "HSE06 single point, 3 runs: from 25 s (10 atoms, 49 k-points) to 7.6 min (60 atoms, 4 k-points, cell with vacuum) on 16 vCPUs (Intel Xeon), summing to 11 min.", "Together these used 30 vCPU-hours.", "These runs were for 6 cuts of its faces together."]}}